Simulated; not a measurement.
{"formula": "Tl2HgCl4", "space_group": "Pbam", "property": "spin–orbit splittings at the band edges", "method": {"name": "r²SCAN with spin–orbit coupling", "program": "dft", "known_error": "In our tests on 11 semiconductors with no atom heavier than tellurium, r²SCAN's split-off energies were typically 5% under the measured ones (in Carrier and Wei, arXiv:cond-mat/0403409), while its gaps are usually too narrow, and its spin splittings have had only one test against measurement (Sakano et al., arXiv:1205.3005)."}, "notes": ["The bands, and so the gap, were made self-consistent with spin–orbit coupling, with no atom moved.", "The crystal has an inversion, which with time reversal keeps every level twofold, so no band's spins are split.", "The remaining notes are on the crystal's structure and ground state.", "Without spin–orbit coupling, the gap in r²SCAN+rVV10 of a halide of Tl or Pb is typically about 10% too narrow."], "structure": {"cell": {"a": 8.239, "b": 11.671, "c": 4.185}, "sites": [["Tl", "4g", 0.0805, 0.3299, 0], ["Hg", "2b", 0, 0, 0.5], ["Cl", "4g", 0.2, 0.0721, 0], ["Cl", "4h", 0.1347, 0.8049, 0.5]], "relaxed_in": "r²SCAN+rVV10", "starting_structure": "a calculated one, made by putting other elements into a structure from the Materials Project or the Crystallography Open Database and relaxing it with the learned potential PET-OMat"}, "values": {"r²SCAN_gap_without_the_coupling_eV": 2.69, "r²SCAN_gap_with_the_coupling_eV": 2.67, "valence_top_at": "Γ", "conduction_bottom_at": "Γ", "valence_spin_splitting_meV": 0, "valence_spin_splitting_coefficient_α_eV_Å": 0, "conduction_spin_splitting_meV": 0, "conduction_spin_splitting_coefficient_α_eV_Å": 0}, "ground_state": {"method": "r²SCAN+rVV10", "program": "dft", "energy_above_hull_meV_per_atom": 22, "magnetic_order": "none"}, "notes_on_the_results": {"notes": ["Without the coupling, neither edge is a threefold level that lies clear of the other bands, so no split-off energy is given."]}, "run_times": {"this_property": ["r²SCAN single point, 2 runs (14 atoms): 11 s (30 k-points) and 26 s (120 k-points) on 4 vCPUs (Intel Xeon).", "r²SCAN single point with band energies (14 atoms, 30 k-points, bands at 66 k-points): 15 s on 16 vCPUs (Intel Xeon).", "r²SCAN single point with band energies (14 atoms, 30 k-points, bands at 8 k-points): 18 s on 4 vCPUs (Intel Xeon).", "r²SCAN+SOC single point with band energies (14 atoms, 30 k-points, with a search for the band edges over many further k-points): 23 s on 16 vCPUs (Intel Xeon).", "Together these used 14 vCPU-minutes."]}}